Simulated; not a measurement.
{"step": "Al(CH3)3* → Al(CH3)2* + CH3*", "covered_by": "F*, 12 in the cell, or 10.7 a nm²", "face": "Mo(110)", "about": "Part of a network of reactions for the thermal atomic layer deposition of Mo on itself. The slab was cut from the crystal at rev-vdW-DF2's lattice (a = 3.149 Å), and is 6.7 Å thick, with its lowest 50% of atoms held. In rev-vdW-DF2's tests of this slab with Cl, CO and an adatom, a finer k-mesh than the energies' moved an energy of adsorption by up to 0.03 eV (1.5%), a wider cell (where the site was the same) by 0.02 eV (0.8%), and more held layers by 0.02 eV (0.9%), where the percentages are of those energies' mean size. ", "method": "Plane-wave PAW DFT in our DFT code. rev-vdW-DF2 made the structures and vibrations, from starts that learned potentials proposed, and r²SCAN+rVV10, optB88-vdW and RPBE are single points on those structures. optB88-vdW is close kin to rev-vdW-DF2, so their agreement shows little. RPBE has no dispersion, so it binds large fragments too weakly, to the slab and to each other. A star marks what is adsorbed. Energies are electronic, with no zero-point energy unless they say so. PET-MAD ran with D3 dispersion. The slab is Mo64, with its lowest 32 atoms held, in a cell of 1.12 nm² by 25 Å, with a dipole correction. Its k-mesh is 2×2 shifted for structures and 3×3 for energies, which are extrapolated from a Gaussian smearing of 0.2 eV. Each energy had a search for lower electronic states. rev-vdW-DF2's also tested for a magnet, and the other methods have spin only where it found one. In a bond or a structure the slab's atoms are marked (s) and the layer's (l), and z is from the slab's highest atom under the layer alone. Atoms count as bonded within 1.22 times the sum of their covalent radii plus 0.1 Å, and hollows of different stacking aren't told apart. Wavenumbers are with the slab held still, so by the reduced mass the stretch of a bond to one of its atoms is too low, by up to about half where that atom is much the lighter. The layer is held still too, so the stretch of a heavy atom's bond to one of its light atoms can be several times too low. The layer's copies are spectators, and whatever the equation names is added to them. Every structure has that same count, which stay whole on the slab but are arranged anew, and its energy is taken against the layer alone, as its own search arranged it, which needn't be the lowest way. What is added can squeeze the spectators into the rest of a small cell, which can cost more than on a wide face at this coverage. Only a metal atom that is added, bare or in a complex, may bond to spectators, and not if one of its ligands is their like. Any other bond to one counts as another species, and so as another step. Whether such a layer would form, or last at a process's temperature, isn't tested here. Each reactant and product is at its lowest found, in a cell of its own with the whole layer. But Al(CH3)3* was sought by landing the free molecule, so a lower form may lie behind a barrier. A path may pass through such a form, and the values still count from the given one.", "the_layer_alone_in_rev-vdW-DF2": {"copies_by_their_bonds": {"F to 3 Mo": 8, "F to 2 Mo": 4}}, "search": "The learned potential PET-MAD began 18 scans and 40 guesses with the bonds half made, tried tops in 80 further arrangements of the spectators, and refined the lowest. DFT tried 3 of its lowest paths, and a lower one may exist. Moves between sites, of the spectators too, are taken to be faster than the step.", "known_errors": ["Against 15 barriers of small molecules on Ru, Rh, Ir and NiAl, derived from measurements (three are those of functionals that match molecular beams, one of them RPBE), the mean absolute error was 0.41 eV (46% of the mean size) in rev-vdW-DF2, 0.50 (55%) in r²SCAN+rVV10, 0.35 (39%) in optB88-vdW and 0.16 (18%) in RPBE. On average rev-vdW-DF2 put the 7 from the gas 0.56 eV (77%) too low, the 5 splittings on the surface 0.29 eV (31%) too low and the 3 recombinations 0.28 eV (22%) too high. In rev-vdW-DF2, 29 differences between them of over 0.2 eV (0.87 on average) were 58% off, and 86% had the right sign. So rev-vdW-DF2 missed our pass mark (0.2 eV and 25%, with differences under 50% off and 85% right in sign). RPBE met it. Trends between faces are barely tested. No measured case had a halogen, a precursor or a large ligand, or was on Mo or a silicide.", "In all 26 whole reactions that were checked against tabulated enthalpies (of metal halides, carbonyls and RuO₄), all four methods put the way from the gaseous precursor to the film too far uphill, by a mean 1.6 to 1.9 eV a molecule (47% to 57% of the mean size). Their spread doesn't show this error, and how it's shared among the steps is unknown.", "That check is of clean faces. Among spectators only two values were checked, water's binding among O on Ru and CO's barrier to burning among O on Rh (with 0.44 of a layer, against the measured 0.5), and the mean absolute error was 0.18 eV (20% of the mean size) in rev-vdW-DF2, 0.33 (37%) in r²SCAN+rVV10, 0.18 (21%) in optB88-vdW and 0.27 (30%) in RPBE. These are too few for a pass.", "A lower arrangement may exist. A fragment that is no step's reactant has seldom had such a start.", "Of 161 random states and tops on covered faces, a search twice as long from another seed found one lower by over 0.1 eV for 29 (18%), by 1.12 eV at most, and only a higher one for 25. It found one for 1 of the 2 that had none.", "In 14 random cases with no spin in the narrower cells, VASP's r²SCAN+rVV10 gave the saddles' heights over their two ends within 0.008 eV of this program's on average (1.0% of their mean size), and 0.04 eV at worst."], "outcome": "The top is a saddle that was converged on DFT's forces, with a negative curvature along its mode. DFT relaxations from its two sides gave the structures before and after it. Those could stop at 0.05 eV/Å, so either may be a shelf and no true minimum.", "top_above_the_reactants_eV": {"covered": {"rev-vdW-DF2": 0.21, "r²SCAN+rVV10": 0.32, "optB88-vdW": 0.24, "RPBE": 0.24, "range": "0.11 eV, 44% of their mean size (0.11 eV without RPBE)"}}, "top_above_the_free_molecule_eV": {"covered": {"rev-vdW-DF2": -1.37, "r²SCAN+rVV10": -1.48, "optB88-vdW": -1.3, "signs": "differ, but only by RPBE's"}}, "rates": {"about": "By transition-state theory, at kT/h over the highest in free energy of the top and the two sides, with no tunnelling, diffusion or count of equivalent paths. Where two fragments meet, a constant is per site, and is to be multiplied by both coverages. The adsorbate's atoms vibrate harmonically on a rigid slab, with imaginary modes and those under 50 cm⁻¹ raised to that, which understates the entropy of what is loosely bound. They leave out the layer's own vibrations and the entropy of its arrangements. The products apart have no energy here, so no rise to them is counted.", "°C": [200, 300, 400], "forward": {"rev-vdW-DF2_zero_point_change_to_the_top_eV": -0.01, "rev-vdW-DF2_prefactor_over_the_top_at_300_°C_per_s": "2.8e+12", "log10_rate_constant_per_s": {"rev-vdW-DF2": [10.3, 10.7, 11.0], "r²SCAN+rVV10": [9.2, 9.7, 10.2], "optB88-vdW": [10.0, 10.4, 10.7], "RPBE": [10.0, 10.5, 10.8], "range": [1.1, 1.0, 0.8], "range_without_RPBE": [1.1, 1.0, 0.8]}}, "from_the_gas": {"about": "Of an ideal gas that is trapped at every collision, and then either leaves or takes this step, on 15 sites a nm². It assumes a free way to where the path begins, which may be a ready hole in the layer, so the real chance may be orders of magnitude lower.", "collisions_per_site_and_s_at_10_Pa": [9500.0, 8600.0, 8000.0], "log10_chance_per_collision_if_the_way_in_is_free": {"rev-vdW-DF2": [0.0, 0.0, 0.0], "r²SCAN+rVV10": [0.0, 0.0, 0.0], "optB88-vdW": [0.0, 0.0, 0.0], "RPBE": [-7.6, -7.3, -7.0], "range": [7.6, 7.3, 7.0], "range_without_RPBE": [0.0, 0.0, 0.0]}}}, "in_rev-vdW-DF2": {"apart": {"Al(CH3)3*": "Al to 3 Mo; C to 1 Mo (×2)", "CH3*": "C to 3 Mo"}, "along_the_path": {"before": {"eV_against_the_top_on_the_structures_mesh": -0.15, "parting_Al1–C10_Å": 2.07, "bonded": "Al to 3 Mo; C to 1 Mo (×2)"}, "top": {"eV_against_the_top_on_the_structures_mesh": 0.0, "parting_Al1–C10_Å": 2.93, "bonded": "Al to 3 Mo; C to 1 Mo; C to 2 Mo"}, "after": {"eV_against_the_top_on_the_structures_mesh": -0.32, "parting_Al1–C10_Å": 3.09, "bonded": "Al to 3 Mo; C to 1 Mo; C to 3 Mo; Al to a spectator's F"}}, "at_the_top": {"bonds_to_the_slab_Å": {"Al1–Mo(s)": [2.67, 2.76, 2.94], "C2–Mo(s)": [2.56], "C10–Mo(s)": [2.3, 2.46]}, "own_bonds_Å": {"Al1–C2": 2.02, "Al1–C6": 1.95}, "bader_charge_e": 0.14, "bader_charges_e": {"Al1": 1.78, "C2": -0.77, "C6": -0.72, "C10": -0.51}, "work_function_eV": {"the_layer_alone": 5.59, "with_it": 5.26}, "wavenumbers_cm-1": "16 90 98 116 117 150 165 180 200 256 275 327 377 409 504 527 616 645 656 660 692 1178 1186 1213 1347 1358 1369 1374 1392 1407 2842 2893 2934 2939 2966 3006 3011 3036 3063", "to_the_nearest_spectators_Å": ["H3–F(l) 1.99", "H13–F(l) 2.19", "H12–F(l) 2.20"], "structure_Å": "Al1 0.00 0.00 2.16; C2 -1.88 -0.62 2.56; H3 -2.79 -1.07 2.16; H4 -2.22 0.25 3.16; H5 -1.50 -1.40 3.25; C6 0.98 0.30 3.82; H7 1.22 -0.68 4.26; H8 0.37 0.86 4.54; H9 1.93 0.83 3.65; C10 -0.36 2.89 1.90; H11 -1.25 2.51 2.43; H12 0.56 2.57 2.41; H13 -0.36 3.98 2.15; Mo(s) -1.64 -0.57 0.00; Mo(s) 1.10 -0.71 -0.17; Mo(s) 0.21 1.89 -0.09; Mo(s) -0.60 4.37 -0.06; F(l) -4.30 -2.15 1.45; F(l) -1.75 5.48 1.35; F(l) 2.48 3.29 1.60"}}, "notes": ["On the clean face's lowest proposed path DFT found no saddle, as it only falls towards the products, so there is no top to compare."], "doubts": ["The barrier to getting through the layer from the gas has no estimate here, and may be what limits this step.", "Some of these results are doubtful; see the notes after them."], "notes_on_the_results": {"doubts": ["In rev-vdW-DF2 3 of 5 starts of Al(CH3)3* on the clean face didn't stay as they were. The lowest of those became Al(CH3)* + 2 CH3*, 1.31 eV below the given state, which may be short-lived.", "On a rigid slab the saddle has no imaginary mode, so its lowest one is left out of the rates."]}, "run_times": ["a search for a fragment's layers with the learned potential PET-MAD (90 atoms): 5,253 s on 16 vCPUs (AMD EPYC).", "anneals by molecular dynamics, and relaxations with a learned potential, and not DFT (76 atoms): 202 s on one shared H100.", "relaxations with a learned potential, and not DFT (76 atoms): 2 s on one shared H100.", "rev-vdW-DF2 relaxation of a slab in our DFT code, 5 runs (76 atoms): 44 to 166 s each on 16 vCPUs (AMD EPYC, Intel Xeon).", "rev-vdW-DF2 single point on a slab in our DFT code, with a search for lower electronic states, 4 runs (76 to 89 atoms): 30 to 445 s each on 16 vCPUs (AMD EPYC).", "a search for a fragment's poses with the learned potential PET-MAD (77 atoms): 574 s on 16 vCPUs (AMD EPYC).", "a search for a step's saddles with the learned potential PET-MAD, 2 runs (77 to 89 atoms): 784 to 1,194 s each on 16 vCPUs (AMD EPYC, Intel Xeon).", "a search for a fragment's poses among spectators with the learned potential PET-MAD (89 atoms): 561 s on 16 vCPUs (AMD EPYC).", "rev-vdW-DF2 search for a saddle and its ends in our DFT code, with the learned potential PET-MAD choosing the steps (89 atoms): 873 s on 16 vCPUs (AMD EPYC).", "r²SCAN+rVV10 single point on a slab in our DFT code, with a search for lower electronic states, 2 runs (76 to 89 atoms): 131 to 498 s each on 16 vCPUs (AMD EPYC, Intel Xeon).", "optB88-vdW single point on a slab in our DFT code, with a search for lower electronic states, 2 runs (76 to 89 atoms): 52 to 73 s each on 16 vCPUs (AMD EPYC).", "RPBE single point on a slab in our DFT code, with a search for lower electronic states, 2 runs (76 to 89 atoms): 64 to 101 s each on 16 vCPUs (AMD EPYC).", "rev-vdW-DF2 force constants of an adsorbate by finite differences in our DFT code, 3 runs (89 atoms): 462 to 1,267 s each on 16 vCPUs (AMD EPYC, Intel Xeon)."]}